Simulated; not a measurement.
{"formula": "C5H5Br2N3", "space_group": "Pbcn", "property": "relaxed structure and formation energy", "method": {"name": "r²SCAN+rVV10", "program": "dft", "known_error": "On molecular and organic crystals with hydrogen in our tests, none with a Hubbard U, it put 14 formation energies 0.1 eV per atom below their measured enthalpies, and made volumes 5% too small, on average. Its competing phases and elements may have used any of our builds. Put on one zero, their energies agreed within 0.13 meV per atom in nine of ten, but about one magnetic run in fifty ended in another state."}, "notes": ["The hull is built from a list of measured and predicted phases of these elements, in the same method. Most of those were relaxed by a learned potential and then loosely by DFT, which in a few left the potential's cell as it was.", "The formation energy leaves out zero-point energy, which matters with so much hydrogen, and in our tests those of compounds rich in N–H bonds lay 0.06 to 0.19 eV per atom below their measured enthalpies.", "The cohesive energy is relative to free atoms, and not to free molecules.", "An organic compound can lie far above the hull and still keep, since its bonds change only over high barriers.", "The groups are judged by their atoms' distances, and leave out bonds to metals.", "A label such as C1 counts that element's sites, in the structure's order.", "The formation energy is relative to graphite, H₂ molecules, N₂ molecules and solid Br₂.", "Our list of phases has no other structure of this formula, so none was compared.", "In a crystal of molecules, the gap in r²SCAN+rVV10 was typically 35 to 45% narrower than by G₀W₀ in our tests."], "structure": {"cell": {"a": 12.134, "b": 11.79, "c": 4.843}, "sites": [["C", "4c", 0, 0.1524, 0.25], ["C", "8d", 0.0662, 0.3306, 0.0746], ["C", "8d", 0.0706, 0.2118, 0.0787], ["H", "4c", 0, 0.0606, 0.25], ["H", "8d", 0.0969, 0.4734, 0.8601], ["H", "8d", 0.1696, 0.3571, 0.7497], ["N", "4c", 0, 0.3867, 0.25], ["N", "8d", 0.1295, 0.3961, 0.9059], ["Br", "8d", 0.1696, 0.1339, 0.8417]], "relaxed_in": "r²SCAN+rVV10", "before_relaxation": {"source": "a measured one from the Crystallography Open Database", "space_group": "Pbcn", "cell": {"a": 12.267, "b": 11.93, "c": 4.966}, "sites": [["C", "4c", 0, 0.1543, 0.25], ["C", "8d", 0.0659, 0.3293, 0.0815], ["C", "8d", 0.0697, 0.2129, 0.0844], ["H", "4c", 0, 0.078, 0.25], ["H", "8d", 0.1042, 0.4583, 0.885], ["H", "8d", 0.1651, 0.357, 0.803], ["N", "4c", 0, 0.3859, 0.25], ["N", "8d", 0.1297, 0.394, 0.9184], ["Br", "8d", 0.1673, 0.1358, 0.8545]]}}, "values": {"formation_energy_eV_per_atom": -0.078, "energy_above_hull_meV_per_atom": 231, "cohesive_energy_eV_per_atom": 4.58, "band_gap_eV": 2.88, "gap_is_direct": false, "least_direct_gap_eV": 2.92, "density_g_per_cm3": 2.56, "volume_Å3_per_atom": 11.55, "magnetic_order": "none", "covalent_groups_of_non_metals_per_formula_unit": {"C5H5Br2N3": 1}, "dimensions_of_bonding": 0, "is_polar": false, "nearest_neighbours_Å": {"H–N": 1.01, "C–H": 1.08, "C–N": 1.34, "C–C": 1.38, "C–Br": 1.9}, "neighbours": {"C1": "1 H at 1.08 Å and 2 C at 1.38 Å (C–C–C 119°)", "C2": "2 N at 1.34 and 1.36 Å and 1 C at 1.40 Å", "C3": "2 C at 1.38 and 1.40 Å (119° apart) and 1 Br at 1.90 Å", "H1": "1 C at 1.08 Å", "H2": "1 N at 1.02 Å, facing 1 N at 2.09 Å (N–H···N 168°)", "H3": "1 N at 1.01 Å, facing 1 Br at 2.78 Å (N–H···Br 149°)", "N1": "2 C at 1.34 Å (121° apart)", "N2": "2 H at 1.01 and 1.02 Å (116° apart) and 1 C at 1.36 Å", "Br": "1 C at 1.90 Å"}, "lowest_mixture_of_other_formulas": [{"formula": "NH4Br", "space_group": "P-43m", "share_of_atoms": 0.35, "formation_energy_eV_per_atom": -0.6, "structure_is_from": "the Materials Project"}, {"formula": "C", "share_of_atoms": 0.333}, {"formula": "NH4Br3", "space_group": "Pnma", "share_of_atoms": 0.2, "formation_energy_eV_per_atom": -0.467, "structure_is_by_analogy": true}, {"formula": "N2", "space_group": "P4_2/mnm", "share_of_atoms": 0.117, "formation_energy_eV_per_atom": -0.047, "structure_is_from": "the Materials Project"}], "energy_above_that_mixture_meV_per_atom": 231}, "measured": ["Measured at an unlisted temperature: a = 12.267 Å, b = 11.930 Å and c = 4.966 Å (Pilati and Cozzi, CrystEngComm, 2011; COD 7206221). The relaxed volume is 4.7% smaller. In the measured cell, the relaxed fractional coordinates put every atom but H within 0.08 Å of its measured place, and every H within 0.27 Å. A measured place of H is often rough, above all where it was found with X-rays, which hardly see H and put it too near the atom that it is bonded to.", "Measured: volume 12.11 Å³/atom (293 K, diffraction)."], "notes_on_the_results": {"notes": ["DFT reaches this structure both by itself and after a learned potential has taken the relaxation's first steps. No distortion of lower symmetry was looked for, except any that an order of spins or orbitals brings, so the crystal may be unstable against one.", "The strongest bonds, judged by their lengths, form separate C₅H₅N₃Br₂ groups, and the shortest contact between those is H–N at 2.09 Å. Between atoms other than H it is N–N at 3.10 Å.", "The relaxed crystal is itself among the listed phases, and the Materials Project or the COD lists a sample in its space group.", "No moments survive from a start with parallel spins.", "The band gap is indirect, from a point near k = (0, 0, 0.24) to a point near k = (0, 0, 0.45). At their nearest, the two edges' k-points lie 0.28 Å⁻¹ apart. The least direct gap lies at a point near k = (0, 0, 0.43). Here k is in the reciprocal axes of the conventional cell."]}, "run_times": {"relaxation_and_ground_state": ["The learned potential PET-MAD, first guess at the structure, which DFT may not use (60 atoms): 28 s on 4 vCPUs (AMD EPYC).", "r²SCAN+rVV10 single point, 2 runs (60 atoms, 12 k-points, spin-polarised): 11 to 41 s each on 16 vCPUs.", "r²SCAN+rVV10 relaxation, 3 runs (60 atoms): from 13 s (8 k-points, 9 steps) to 66 s (12 k-points, 10 steps) on 16 vCPUs, summing to 98 s.", "r²SCAN+rVV10 single point with band energies, 3 runs (60 atoms, 12 k-points): from 19 s (bands at 52 k-points) to 30 s (bands at 22 k-points) on 16 vCPUs, summing to 78 s.", "Together these used 63 vCPU-minutes."]}}